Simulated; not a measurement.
{"formula": "Ni12IrPt3", "space_group": "P4/mmm", "property": "electric field gradients and quadrupole couplings", "method": {"name": "r²SCAN", "program": "dft", "known_error": "In our tests on 74 crystals, none a known magnet or with a U, 83 quadrupole couplings lay typically 10% from the measured ones, but small ones can be far off, and in four salts with nearly degenerate d orbitals Fe's Mössbauer splittings were mostly 1.6 to 3 times too large."}, "notes": ["Spin–orbit coupling is left out, which can move the gradients at and beside Ir and Pt. In our tests it moved some heavy elements' by next to nothing, and Bi's in Bi₂Se₃ by over half.", "The gradients are those of the magnetic state, whose order, uneven filling of the orbitals or slight distortion can give a site a gradient or an asymmetry that the structure's symmetry forbids.", "The remaining notes are on the crystal's structure and ground state.", "The magnetic orders were compared without spin–orbit coupling, which is strong on Ir, and can change which is lowest.", "r²SCAN can give a metal moments that are too large, or that the real one lacks, and can choose the wrong order."], "caution": "Some of these results are doubtful; see the notes after them.", "structure": {"cell": {"a": 3.617, "c": 14.479}, "sites": [["Ni", "1a", 0, 0, 0], ["Ni", "1b", 0, 0, 0.5], ["Ni", "2g", 0, 0, 0.2481], ["Ni", "4i", 0, 0.5, 0.1227], ["Ni", "4i", 0, 0.5, 0.3745], ["Ir", "1c", 0.5, 0.5, 0], ["Pt", "1d", 0.5, 0.5, 0.5], ["Pt", "2h", 0.5, 0.5, 0.25]], "relaxed_in": "r²SCAN", "starting_structure": "a calculated one from the Alexandria database"}, "values": {"sites": null}, "ground_state": {"method": "r²SCAN", "program": "dft", "energy_above_hull_meV_per_atom": 10, "magnetic_order": "ferromagnetic"}, "notes_on_the_results": {"notes": ["The gradients are for atoms at rest. Vzz is the tensor's principal value of largest size, in 10²¹ V/m², and η its asymmetry. C_Q is the size of eQVzz/h, for ¹⁹¹Ir, which has spin 3/2 and Q = +816 mb (Stone, IAEA, INDC(NDS)-0833, 2021). A site's number counts its element's sites in the structure's order. None is given as a value, since a gradient at Ir didn't settle.", "The gradient at Ir didn't settle, since its Vzz of about −0.96 changes by 0.29 on a coarser mesh of k-points.", "Vzz at other sites: Ni1 +1.75, Ni2 +0.34, Ni3 +1.39, Ni4 +2.73, Ni5 +0.18 (with η = 0.90, so of unsure sign), Pt1 −0.05, Pt2 +0.40. Vzz at Ni2, Ni5 and Pt is unsure, since it changes much with the k-points.", "At another element's site that isn't called unsure, a coarser mesh of k-points may change the gradient by up to a quarter, or by 0.04 × 10²¹ V/m² where it is small."]}, "run_times": {"this_property": ["r²SCAN single point with electric field gradients, 2 runs (16 atoms, spin-polarised, 800 eV cutoff): 75 s (484 k-points) and 7.8 min (972 k-points) on 16 vCPUs."]}}